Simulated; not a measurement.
{"formula": "KCuSe", "space_group": "P6_3/mmc", "property": "dielectric response", "method": {"name": "r²SCAN perturbation theory, at 0 K", "program": "dft", "known_error": "In our tests against measurements, in r²SCAN, electronic permittivities over 5, in transition metals' compounds, were typically 16% too high (12 crystals), and static ones under 20 in those compounds were 13% off (10, mostly measured at room temperature)."}, "notes": ["In our tests on crystals that have gaps under 1.5 eV and no Pb or Bi, the electronic permittivity was up to 40% off.", "Our six compounds of Cu had electronic permittivities 15 to 38% too high.", "The indices and the reflectance, at normal incidence, hold well below the gap and above the vibrations, and the polarisability is by Clausius and Mossotti's relation. A single permittivity is a mean over directions, and the single index and the reflectance follow from the mean electronic permittivity. The principal indices are listed lowest first, and the birefringence is their spread.", "Tensors have x along a and y in the plane of a and b, and a Born tensor is that of the atom at its site's listed position, with a row for each direction of the field.", "The listed frequencies are harmonic, at Γ and transverse, with each degenerate set given once. Stability away from Γ wasn't calculated.", "The remaining notes are on the crystal's structure and ground state.", "A real form can lie above another if it is made at high pressure or temperature. DFT can also misrank two forms, as r²SCAN puts rutile above anatase, and hcp Co above bcc.", "r²SCAN puts Cu's and Ag's filled d levels too high, so such a compound's gap is typically 0.6 to 1.1 eV too narrow, and can close."], "caution": "Some of these results are doubtful; see the notes after them.", "structure": {"cell": {"a": 4.157, "c": 9.654}, "sites": [["K", "2a", 0, 0, 0], ["Cu", "2c", "1/3", "2/3", 0.25], ["Se", "2d", "1/3", "2/3", 0.75]], "relaxed_in": "r²SCAN", "starting_structure": "a measured one from the Crystallography Open Database"}, "values": {"static_permittivity": 9.55, "electronic_permittivity": 6.57, "ionic_permittivity": 2.98, "refractive_index": 2.56, "principal_refractive_indices": [1.931, 2.827, 2.827], "birefringence": 0.896, "reflectance_below_the_gap": 0.192, "electronic_polarisability_Å3_per_formula_unit": 11.2, "static_permittivity_tensor": [[11.3, 0, 0], [0, 11.3, 0], [0, 0, 5.99]], "electronic_permittivity_tensor": [[7.99, 0, 0], [0, 7.99, 0], [0, 0, 3.73]], "born_charges_e": [{"site": "K", "mean": 1.13, "tensor": [[0.99, 0, 0], [0, 0.99, 0], [0, 0, 1.42]]}, {"site": "Cu", "mean": 0.81, "tensor": [[1.36, 0, 0], [0, 1.36, 0], [0, 0, -0.27]]}, {"site": "Se", "mean": -1.95, "tensor": [[-2.35, 0, 0], [0, -2.35, 0], [0, 0, -1.14]]}], "infrared_active_frequencies_cm-1": [108, 116, 146, 189], "permittivity_that_each_adds": [0.97, 0.05, 0.7, 1.26], "other_optical_frequencies_cm-1": [51, 81, 96, 120, 167, 189], "highest_polar_longitudinal_frequency_cm-1": 211}, "ground_state": {"method": "r²SCAN", "program": "dft", "energy_above_hull_meV_per_atom": 13, "magnetic_order": "none"}, "notes_on_the_results": {"notes": ["The k-mesh may be coarse for the vibrations. It wasn't refined further, since a small error in their forces would change the static permittivity by under 4%.", "The least direct gap is only 0.61 eV in r²SCAN, whose gaps are usually too narrow, so the electronic permittivity and the figures that grow with it may be too large. In our tests r²SCAN's ε∞ was 7% above measurement in GaAs, but 29% in Cu₂O, whose band edge has d states.", "Of the 2.98 that the ions add to the mean permittivity, 1.26 comes from the vibration at 189 cm⁻¹ (kinetic energy 52% Cu and 47% Se), 0.97 from that at 108 cm⁻¹ (78% K and 13% Cu) and 0.70 from that at 146 cm⁻¹ (78% K and 13% Se). The polar vibrations' mean frequency, weighted by what each adds and taken over inverse squares, is 139 cm⁻¹.", "The lowest optical vibration's kinetic energy is 53% Se and 47% Cu, and the highest one's 53% Cu and 47% Se.", "The structure's symmetry forbids piezoelectricity.", "The remaining notes are on the crystal's structure and ground state.", "Another structure of this formula, one from Alexandria in space group Cmcm, lies 8 meV per atom below the crystal."]}, "run_times": {"this_property": ["r²SCAN DFPT Γ-point phonons, permittivity and Born charges with their ground state (6 atoms, 324 k-points, further k-points of its own for the field's response): 51 s on 16 vCPUs (Intel Xeon)."]}}